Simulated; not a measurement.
{"series": "dissociative adsorption, as the cover of the other sites changes (reaction: Si₃H₈(g) → SiH(SiH₃)₂* + H*; crystal: Ge; face: (001)-2×1; at the two atoms of one dimer (bare Ge and bare Ge))", "what_changes": "the cover of the other sites", "about": "These values are gathered from the members' own records, and the series may have further members that aren't given here. A pair of members is compared in the methods that have both. The methods disagree on it if two put it in opposite orders, each by more than any stated margin, and it's otherwise too close to tell if one is within that margin. Signs are counted likewise. A percentage is null where the mean size is within the margin. Agreement between methods doesn't show that they're right.", "quantities": [{"quantity": "the barrier from the lowest earlier minimum on the surface to the saddle, in eV", "methods_and_checks": [{"for": ["Cl", "H"], "about": "Plane-wave PAW DFT on slabs in the DFT code, with no zero-point terms. A learned potential proposed the structures, r²SCAN+rVV10 converged them, and any other method is a single point on those. This sort of step missed our check against measurements. Against 3 measured activation energies of hydrides' and HCl's sticking on Si(001) and Ge(001), with zero-point terms added and the lowest of our mechanisms for each, r²SCAN+rVV10 was off by 0.33 eV on average (98% of their mean size), and too low in each. On the same structures the error was 0.26 eV (77%) in HSE06-D3(BJ), 0.21 eV (62%) in rev-vdW-DF2, 0.19 eV (57%) in RPBE. An apparent activation energy of sticking is only a rough measure of the saddle's energy from the gas. RPBE has no dispersion term, so can put a state that dispersion binds, as it does a large adsorbed molecule, far too high. The methods' agreement is therefore also counted without it. A value “on a cluster” is a hybrid's on the slab, corrected to the named method on a cluster that is cut from it, and so isn't independent of that hybrid's."}, {"for": ["none"], "about": "Plane-wave PAW DFT on slabs in the DFT code, with no zero-point terms. A learned potential proposed the structures, r²SCAN+rVV10 converged them, and any other method is a single point on those. This sort of step missed our check against measurements. Against 3 measured activation energies of hydrides' and HCl's sticking on Si(001) and Ge(001), with zero-point terms added and the lowest of our mechanisms for each, r²SCAN+rVV10 was off by 0.33 eV on average (98% of their mean size), and too low in each. On the same structures the error was 0.26 eV (77%) in HSE06-D3(BJ), 0.21 eV (62%) in rev-vdW-DF2, 0.19 eV (57%) in RPBE. An apparent activation energy of sticking is only a rough measure of the saddle's energy from the gas. RPBE has no dispersion term, so can put a state that dispersion binds, as it does a large adsorbed molecule, far too high. The methods' agreement is therefore also counted without it."}], "members": [{"member": "Cl", "r²SCAN+rVV10": 0.73, "HSE06-D3(BJ)": 0.73, "rev-vdW-DF2": 0.79, "RPBE": 0.58, "ωB97M-V on a cluster": 0.93}, {"member": "H", "r²SCAN+rVV10": 0.51, "HSE06-D3(BJ)": 0.63, "rev-vdW-DF2": 0.62, "RPBE": 0.26, "ωB97M-V on a cluster": 0.8}, {"member": "none", "r²SCAN+rVV10": 0.47, "HSE06-D3(BJ)": 0.64, "rev-vdW-DF2": 0.55, "RPBE": 0.27}], "agreement": {"margin": 0.03, "all methods but RPBE and ωB97M-V on a cluster": {"on_each_member's_sign": {"agree": 3, "disagree": 0}, "on_each_pair's_order": {"agree": 2, "disagree": 0, "too_close_to_tell": 1}}, "all methods": {"on_each_member's_sign": {"agree": 3, "disagree": 0}, "on_each_pair's_order": {"agree": 2, "disagree": 0, "too_close_to_tell": 1}}, "HSE06-D3(BJ) against r²SCAN+rVV10": {"on_each_member's_sign": {"agree": 3, "disagree": 0}, "on_each_pair's_order": {"agree": 2, "disagree": 0, "too_close_to_tell": 1}, "mean_difference": 0.0967, "mean_absolute_difference_as_percent_of_the_mean_size": 17.0, "mean_absolute_difference_in_changes_between_members_as_percent_of_their_mean_size": 65.4}, "rev-vdW-DF2 against r²SCAN+rVV10": {"on_each_member's_sign": {"agree": 3, "disagree": 0}, "on_each_pair's_order": {"agree": 3, "disagree": 0}, "mean_difference": 0.0833, "mean_absolute_difference_as_percent_of_the_mean_size": 14.6, "mean_absolute_difference_in_changes_between_members_as_percent_of_their_mean_size": 19.2}, "RPBE against r²SCAN+rVV10": {"on_each_member's_sign": {"agree": 3, "disagree": 0}, "on_each_pair's_order": {"agree": 2, "disagree": 0, "too_close_to_tell": 1}, "mean_difference": -0.2, "mean_absolute_difference_as_percent_of_the_mean_size": 35.1, "mean_absolute_difference_in_changes_between_members_as_percent_of_their_mean_size": 38.5}, "ωB97M-V on a cluster against r²SCAN+rVV10": {"on_each_member's_sign": {"agree": 2, "disagree": 0}, "on_each_pair's_order": {"agree": 1, "disagree": 0}, "mean_difference": 0.245, "mean_absolute_difference_as_percent_of_the_mean_size": 39.5, "mean_absolute_difference_in_changes_between_members_as_percent_of_their_mean_size": 40.9}}}, {"quantity": "the largest rise on the whole way from the reactants to the products, any desorption included, in eV", "methods_and_checks": [{"for": ["Cl", "H"], "about": "Plane-wave PAW DFT on slabs in the DFT code, with no zero-point terms. A learned potential proposed the structures, r²SCAN+rVV10 converged them, and any other method is a single point on those. This sort of step missed our check against measurements. Against 3 measured activation energies of hydrides' and HCl's sticking on Si(001) and Ge(001), with zero-point terms added and the lowest of our mechanisms for each, r²SCAN+rVV10 was off by 0.33 eV on average (98% of their mean size), and too low in each. On the same structures the error was 0.26 eV (77%) in HSE06-D3(BJ), 0.21 eV (62%) in rev-vdW-DF2, 0.19 eV (57%) in RPBE. An apparent activation energy of sticking is only a rough measure of the saddle's energy from the gas. RPBE has no dispersion term, so can put a state that dispersion binds, as it does a large adsorbed molecule, far too high. The methods' agreement is therefore also counted without it. A value “on a cluster” is a hybrid's on the slab, corrected to the named method on a cluster that is cut from it, and so isn't independent of that hybrid's."}, {"for": ["none"], "about": "Plane-wave PAW DFT on slabs in the DFT code, with no zero-point terms. A learned potential proposed the structures, r²SCAN+rVV10 converged them, and any other method is a single point on those. This sort of step missed our check against measurements. Against 3 measured activation energies of hydrides' and HCl's sticking on Si(001) and Ge(001), with zero-point terms added and the lowest of our mechanisms for each, r²SCAN+rVV10 was off by 0.33 eV on average (98% of their mean size), and too low in each. On the same structures the error was 0.26 eV (77%) in HSE06-D3(BJ), 0.21 eV (62%) in rev-vdW-DF2, 0.19 eV (57%) in RPBE. An apparent activation energy of sticking is only a rough measure of the saddle's energy from the gas. RPBE has no dispersion term, so can put a state that dispersion binds, as it does a large adsorbed molecule, far too high. The methods' agreement is therefore also counted without it."}], "members": [{"member": "Cl", "r²SCAN+rVV10": 0.73, "HSE06-D3(BJ)": 0.73, "rev-vdW-DF2": 0.79, "RPBE": 0.69, "ωB97M-V on a cluster": 0.93}, {"member": "H", "r²SCAN+rVV10": 0.51, "HSE06-D3(BJ)": 0.63, "rev-vdW-DF2": 0.62, "RPBE": 0.66, "ωB97M-V on a cluster": 0.8}, {"member": "none", "r²SCAN+rVV10": 0.47, "HSE06-D3(BJ)": 0.64, "rev-vdW-DF2": 0.55, "RPBE": 0.75}], "agreement": {"margin": 0.03, "all methods but RPBE and ωB97M-V on a cluster": {"on_each_member's_sign": {"agree": 3, "disagree": 0}, "on_each_pair's_order": {"agree": 2, "disagree": 0, "too_close_to_tell": 1}}, "all methods": {"on_each_member's_sign": {"agree": 3, "disagree": 0}, "on_each_pair's_order": {"agree": 0, "disagree": 2, "too_close_to_tell": 1}}, "HSE06-D3(BJ) against r²SCAN+rVV10": {"on_each_member's_sign": {"agree": 3, "disagree": 0}, "on_each_pair's_order": {"agree": 2, "disagree": 0, "too_close_to_tell": 1}, "mean_difference": 0.0967, "mean_absolute_difference_as_percent_of_the_mean_size": 17.0, "mean_absolute_difference_in_changes_between_members_as_percent_of_their_mean_size": 65.4}, "rev-vdW-DF2 against r²SCAN+rVV10": {"on_each_member's_sign": {"agree": 3, "disagree": 0}, "on_each_pair's_order": {"agree": 3, "disagree": 0}, "mean_difference": 0.0833, "mean_absolute_difference_as_percent_of_the_mean_size": 14.6, "mean_absolute_difference_in_changes_between_members_as_percent_of_their_mean_size": 19.2}, "RPBE against r²SCAN+rVV10": {"on_each_member's_sign": {"agree": 3, "disagree": 0}, "on_each_pair's_order": {"agree": 0, "disagree": 2, "too_close_to_tell": 1}, "mean_difference": 0.13, "mean_absolute_difference_as_percent_of_the_mean_size": 27.5, "mean_absolute_difference_in_changes_between_members_as_percent_of_their_mean_size": 123.1}, "ωB97M-V on a cluster against r²SCAN+rVV10": {"on_each_member's_sign": {"agree": 2, "disagree": 0}, "on_each_pair's_order": {"agree": 1, "disagree": 0}, "mean_difference": 0.245, "mean_absolute_difference_as_percent_of_the_mean_size": 39.5, "mean_absolute_difference_in_changes_between_members_as_percent_of_their_mean_size": 40.9}}}, {"quantity": "the saddle's energy from the gas, in eV", "methods_and_checks": [{"for": ["Cl", "H"], "about": "Plane-wave PAW DFT on slabs in the DFT code, with no zero-point terms. A learned potential proposed the structures, r²SCAN+rVV10 converged them, and any other method is a single point on those. This sort of step missed our check against measurements. Against 3 measured activation energies of hydrides' and HCl's sticking on Si(001) and Ge(001), with zero-point terms added and the lowest of our mechanisms for each, r²SCAN+rVV10 was off by 0.33 eV on average (98% of their mean size), and too low in each. On the same structures the error was 0.26 eV (77%) in HSE06-D3(BJ), 0.21 eV (62%) in rev-vdW-DF2, 0.19 eV (57%) in RPBE. An apparent activation energy of sticking is only a rough measure of the saddle's energy from the gas. RPBE has no dispersion term, so can put a state that dispersion binds, as it does a large adsorbed molecule, far too high. The methods' agreement is therefore also counted without it. A value “on a cluster” is a hybrid's on the slab, corrected to the named method on a cluster that is cut from it, and so isn't independent of that hybrid's."}, {"for": ["none"], "about": "Plane-wave PAW DFT on slabs in the DFT code, with no zero-point terms. A learned potential proposed the structures, r²SCAN+rVV10 converged them, and any other method is a single point on those. This sort of step missed our check against measurements. Against 3 measured activation energies of hydrides' and HCl's sticking on Si(001) and Ge(001), with zero-point terms added and the lowest of our mechanisms for each, r²SCAN+rVV10 was off by 0.33 eV on average (98% of their mean size), and too low in each. On the same structures the error was 0.26 eV (77%) in HSE06-D3(BJ), 0.21 eV (62%) in rev-vdW-DF2, 0.19 eV (57%) in RPBE. An apparent activation energy of sticking is only a rough measure of the saddle's energy from the gas. RPBE has no dispersion term, so can put a state that dispersion binds, as it does a large adsorbed molecule, far too high. The methods' agreement is therefore also counted without it."}], "members": [{"member": "Cl", "r²SCAN+rVV10": -0.32, "HSE06-D3(BJ)": -0.49, "rev-vdW-DF2": -0.18, "RPBE": 0.69, "ωB97M-V on a cluster": -0.23}, {"member": "H", "r²SCAN+rVV10": -0.08, "HSE06-D3(BJ)": -0.22, "rev-vdW-DF2": 0.06, "RPBE": 0.66, "ωB97M-V on a cluster": 0.03}, {"member": "none", "r²SCAN+rVV10": -0.28, "HSE06-D3(BJ)": -0.42, "rev-vdW-DF2": -0.09, "RPBE": 0.75}], "agreement": {"margin": 0.03, "all methods but RPBE and ωB97M-V on a cluster": {"on_each_member's_sign": {"agree": 2, "disagree": 1}, "on_each_pair's_order": {"agree": 3, "disagree": 0}}, "all methods": {"on_each_member's_sign": {"agree": 0, "disagree": 3}, "on_each_pair's_order": {"agree": 1, "disagree": 1, "too_close_to_tell": 1}}, "HSE06-D3(BJ) against r²SCAN+rVV10": {"on_each_member's_sign": {"agree": 3, "disagree": 0}, "on_each_pair's_order": {"agree": 3, "disagree": 0}, "mean_difference": -0.15, "mean_absolute_difference_as_percent_of_the_mean_size": 66.2, "mean_absolute_difference_in_changes_between_members_as_percent_of_their_mean_size": 12.5}, "rev-vdW-DF2 against r²SCAN+rVV10": {"on_each_member's_sign": {"agree": 2, "disagree": 1}, "on_each_pair's_order": {"agree": 3, "disagree": 0}, "mean_difference": 0.157, "mean_absolute_difference_as_percent_of_the_mean_size": 69.1, "mean_absolute_difference_in_changes_between_members_as_percent_of_their_mean_size": 20.8}, "RPBE against r²SCAN+rVV10": {"on_each_member's_sign": {"agree": 0, "disagree": 3}, "on_each_pair's_order": {"agree": 1, "disagree": 1, "too_close_to_tell": 1}, "mean_difference": 0.927, "mean_absolute_difference_as_percent_of_the_mean_size": 408.8, "mean_absolute_difference_in_changes_between_members_as_percent_of_their_mean_size": 120.8}, "ωB97M-V on a cluster against r²SCAN+rVV10": {"on_each_member's_sign": {"agree": 1, "disagree": 0, "too_close_to_tell": 1}, "on_each_pair's_order": {"agree": 1, "disagree": 0}, "mean_difference": 0.1, "mean_absolute_difference_as_percent_of_the_mean_size": 50.0, "mean_absolute_difference_in_changes_between_members_as_percent_of_their_mean_size": 8.3}}}, {"quantity": "the adsorption energy, in eV", "methods_and_checks": [{"for": ["Cl", "H"], "about": "Plane-wave PAW DFT on slabs in the DFT code, with no zero-point terms. A learned potential proposed the structures, r²SCAN+rVV10 converged them, and any other method is a single point on those. This sort of step missed our check against measurements. Against 3 measured activation energies of hydrides' and HCl's sticking on Si(001) and Ge(001), with zero-point terms added and the lowest of our mechanisms for each, r²SCAN+rVV10 was off by 0.33 eV on average (98% of their mean size), and too low in each. On the same structures the error was 0.26 eV (77%) in HSE06-D3(BJ), 0.21 eV (62%) in rev-vdW-DF2, 0.19 eV (57%) in RPBE. An apparent activation energy of sticking is only a rough measure of the saddle's energy from the gas. RPBE has no dispersion term, so can put a state that dispersion binds, as it does a large adsorbed molecule, far too high. The methods' agreement is therefore also counted without it. A value “on a cluster” is a hybrid's on the slab, corrected to the named method on a cluster that is cut from it, and so isn't independent of that hybrid's."}, {"for": ["none"], "about": "Plane-wave PAW DFT on slabs in the DFT code, with no zero-point terms. A learned potential proposed the structures, r²SCAN+rVV10 converged them, and any other method is a single point on those. This sort of step missed our check against measurements. Against 3 measured activation energies of hydrides' and HCl's sticking on Si(001) and Ge(001), with zero-point terms added and the lowest of our mechanisms for each, r²SCAN+rVV10 was off by 0.33 eV on average (98% of their mean size), and too low in each. On the same structures the error was 0.26 eV (77%) in HSE06-D3(BJ), 0.21 eV (62%) in rev-vdW-DF2, 0.19 eV (57%) in RPBE. An apparent activation energy of sticking is only a rough measure of the saddle's energy from the gas. RPBE has no dispersion term, so can put a state that dispersion binds, as it does a large adsorbed molecule, far too high. The methods' agreement is therefore also counted without it."}], "members": [{"member": "Cl", "r²SCAN+rVV10": -1.06, "HSE06-D3(BJ)": -1.22, "rev-vdW-DF2": -0.97, "RPBE": 0.1, "ωB97M-V on a cluster": -1.16}, {"member": "H", "r²SCAN+rVV10": -0.59, "HSE06-D3(BJ)": -0.85, "rev-vdW-DF2": -0.56, "RPBE": 0.4, "ωB97M-V on a cluster": -0.77}, {"member": "none", "r²SCAN+rVV10": -0.75, "HSE06-D3(BJ)": -1.07, "rev-vdW-DF2": -0.63, "RPBE": 0.49}], "agreement": {"margin": 0.03, "all methods but RPBE and ωB97M-V on a cluster": {"on_each_member's_sign": {"agree": 3, "disagree": 0}, "on_each_pair's_order": {"agree": 3, "disagree": 0}}, "all methods": {"on_each_member's_sign": {"agree": 0, "disagree": 3}, "on_each_pair's_order": {"agree": 2, "disagree": 1}}, "HSE06-D3(BJ) against r²SCAN+rVV10": {"on_each_member's_sign": {"agree": 3, "disagree": 0}, "on_each_pair's_order": {"agree": 3, "disagree": 0}, "mean_difference": -0.247, "mean_absolute_difference_as_percent_of_the_mean_size": 30.8, "mean_absolute_difference_in_changes_between_members_as_percent_of_their_mean_size": 34.0}, "rev-vdW-DF2 against r²SCAN+rVV10": {"on_each_member's_sign": {"agree": 3, "disagree": 0}, "on_each_pair's_order": {"agree": 3, "disagree": 0}, "mean_difference": 0.08, "mean_absolute_difference_as_percent_of_the_mean_size": 10.0, "mean_absolute_difference_in_changes_between_members_as_percent_of_their_mean_size": 19.1}, "RPBE against r²SCAN+rVV10": {"on_each_member's_sign": {"agree": 0, "disagree": 3}, "on_each_pair's_order": {"agree": 2, "disagree": 1}, "mean_difference": 1.13, "mean_absolute_difference_as_percent_of_the_mean_size": 141.3, "mean_absolute_difference_in_changes_between_members_as_percent_of_their_mean_size": 53.2}, "ωB97M-V on a cluster against r²SCAN+rVV10": {"on_each_member's_sign": {"agree": 2, "disagree": 0}, "on_each_pair's_order": {"agree": 1, "disagree": 0}, "mean_difference": -0.14, "mean_absolute_difference_as_percent_of_the_mean_size": 17.0, "mean_absolute_difference_in_changes_between_members_as_percent_of_their_mean_size": 17.0}}}, {"quantity": "the reaction energy, in eV", "methods_and_checks": [{"for": ["Cl", "H"], "about": "Plane-wave PAW DFT on slabs in the DFT code, with no zero-point terms. A learned potential proposed the structures, r²SCAN+rVV10 converged them, and any other method is a single point on those. This sort of step missed our check against measurements. Against 3 measured activation energies of hydrides' and HCl's sticking on Si(001) and Ge(001), with zero-point terms added and the lowest of our mechanisms for each, r²SCAN+rVV10 was off by 0.33 eV on average (98% of their mean size), and too low in each. On the same structures the error was 0.26 eV (77%) in HSE06-D3(BJ), 0.21 eV (62%) in rev-vdW-DF2, 0.19 eV (57%) in RPBE. An apparent activation energy of sticking is only a rough measure of the saddle's energy from the gas. RPBE has no dispersion term, so can put a state that dispersion binds, as it does a large adsorbed molecule, far too high. The methods' agreement is therefore also counted without it. A value “on a cluster” is a hybrid's on the slab, corrected to the named method on a cluster that is cut from it, and so isn't independent of that hybrid's."}, {"for": ["none"], "about": "Plane-wave PAW DFT on slabs in the DFT code, with no zero-point terms. A learned potential proposed the structures, r²SCAN+rVV10 converged them, and any other method is a single point on those. This sort of step missed our check against measurements. Against 3 measured activation energies of hydrides' and HCl's sticking on Si(001) and Ge(001), with zero-point terms added and the lowest of our mechanisms for each, r²SCAN+rVV10 was off by 0.33 eV on average (98% of their mean size), and too low in each. On the same structures the error was 0.26 eV (77%) in HSE06-D3(BJ), 0.21 eV (62%) in rev-vdW-DF2, 0.19 eV (57%) in RPBE. An apparent activation energy of sticking is only a rough measure of the saddle's energy from the gas. RPBE has no dispersion term, so can put a state that dispersion binds, as it does a large adsorbed molecule, far too high. The methods' agreement is therefore also counted without it."}], "members": [{"member": "Cl", "r²SCAN+rVV10": -2.0, "HSE06-D3(BJ)": -2.17, "rev-vdW-DF2": -1.56, "RPBE": -0.53}, {"member": "H", "r²SCAN+rVV10": -2.01, "HSE06-D3(BJ)": -2.23, "rev-vdW-DF2": -1.61, "RPBE": -0.86, "ωB97M-V on a cluster": -2.17}, {"member": "none", "r²SCAN+rVV10": -2.05, "HSE06-D3(BJ)": -2.31, "rev-vdW-DF2": -1.65, "RPBE": -0.69}], "agreement": {"margin": 0.03, "all methods but RPBE and ωB97M-V on a cluster": {"on_each_member's_sign": {"agree": 3, "disagree": 0}, "on_each_pair's_order": {"agree": 2, "disagree": 0, "too_close_to_tell": 1}}, "all methods": {"on_each_member's_sign": {"agree": 3, "disagree": 0}, "on_each_pair's_order": {"agree": 1, "disagree": 1, "too_close_to_tell": 1}}, "HSE06-D3(BJ) against r²SCAN+rVV10": {"on_each_member's_sign": {"agree": 3, "disagree": 0}, "on_each_pair's_order": {"agree": 2, "disagree": 0, "too_close_to_tell": 1}, "mean_difference": -0.217, "mean_absolute_difference_as_percent_of_the_mean_size": 10.7, "mean_absolute_difference_in_changes_between_members_as_percent_of_their_mean_size": 180.0}, "rev-vdW-DF2 against r²SCAN+rVV10": {"on_each_member's_sign": {"agree": 3, "disagree": 0}, "on_each_pair's_order": {"agree": 2, "disagree": 0, "too_close_to_tell": 1}, "mean_difference": 0.413, "mean_absolute_difference_as_percent_of_the_mean_size": 20.5, "mean_absolute_difference_in_changes_between_members_as_percent_of_their_mean_size": 80.0}, "RPBE against r²SCAN+rVV10": {"on_each_member's_sign": {"agree": 3, "disagree": 0}, "on_each_pair's_order": {"agree": 1, "disagree": 1, "too_close_to_tell": 1}, "mean_difference": 1.33, "mean_absolute_difference_as_percent_of_the_mean_size": 65.7, "mean_absolute_difference_in_changes_between_members_as_percent_of_their_mean_size": 640.0}}}]}